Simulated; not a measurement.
{"fragment": "cyclo[CCHCHCHCH]", "formula": "C5H4", "covered_by": "Si*, 12 in the cell, or 8.8 a nm²", "face": "C54-TiSi₂(111)", "about": "Part of a network of reactions for the thermal atomic layer deposition of TiSi2 on itself. The slab was cut from the crystal at rev-vdW-DF2's lattice (a = 4.805, b = 8.267, c = 8.541 Å), and is 6.9 Å thick, with its lowest 42% of atoms held and Si outermost. In rev-vdW-DF2 it had the lowest surface energy of 26 endings of 9 low-index faces that aren't polar, each in its smallest cell, at chemical potentials midway between those of the film's equilibria with its two neighbouring solids. In rev-vdW-DF2's tests of this slab with Cl, CO and an adatom, a finer k-mesh than the energies' moved an energy of adsorption by up to 0.01 eV (1.1%), a wider cell (where the site was the same) by 0.006 eV (0.5%), and more held layers by 0.04 eV (3.5%), where the percentages are of those energies' mean size. The film is taken to be this form of the crystal, though it may grow in another, or be amorphous.", "method": "Plane-wave PAW DFT in our DFT code. rev-vdW-DF2 made the structures and vibrations, from starts that learned potentials proposed, and r²SCAN+rVV10, optB88-vdW and RPBE are single points on those structures. optB88-vdW is close kin to rev-vdW-DF2, so their agreement shows little. RPBE has no dispersion, so it binds large fragments too weakly, to the slab and to each other. A star marks what is adsorbed. Energies are electronic, with no zero-point energy unless they say so. PET-MAD ran with D3 dispersion. The slab is Ti24Si48, with its lowest 30 atoms held, in a cell of 1.36 nm² by 25 Å, with a dipole correction. Its k-mesh is 2×2 shifted for structures and 3×3 for energies, which are extrapolated from a Gaussian smearing of 0.2 eV. Each energy had a search for lower electronic states. rev-vdW-DF2's also tested for a magnet, and the other methods have spin only where it found one. In a bond or a structure the slab's atoms are marked (s) and the layer's (l), and z is from the slab's highest atom under the layer alone. Atoms count as bonded within 1.22 times the sum of their covalent radii plus 0.1 Å, and hollows of different stacking aren't told apart. Wavenumbers are with the slab held still, so by the reduced mass the stretch of a bond to one of its atoms is too low, by up to about half where that atom is much the lighter. The layer is held still too, so the stretch of a heavy atom's bond to one of its light atoms can be several times too low. The layer serves as the surface. Its atoms stay near their places in the lowest arrangement found in which all touch the slab, and none of the slab's moves by over about 1.8 Å. Each energy is taken against that layer alone. Whatever the equation names is added to the whole layer. Whether such a layer would form, or last at a process's temperature, isn't tested here.", "the_layer_alone_in_rev-vdW-DF2": {"copies_by_their_bonds": {"Si to 4 Si and 2 Ti": 6, "Si to 2 Si and 1 Ti": 6}, "contacts_of_bonding_length_between_copies": {"Si–Si": 12}, "it_rebuilds_the_face": "It moves atoms of the slab by up to about 1.2 Å."}, "known_errors": ["Against 9 binding energies of H, O and small molecules on Ru, Rh and Ir, derived from measurements, the mean absolute error was 0.33 eV (29% of the mean size) in rev-vdW-DF2, 0.49 (43%) in r²SCAN+rVV10, 0.33 (29%) in optB88-vdW and 0.29 (25%) in RPBE. In rev-vdW-DF2, all of them were too strong. RPBE's error is mostly that of NH₃ and two alkanes, which it binds too weakly or not at all. In rev-vdW-DF2, 7 differences between them of over 0.2 eV (0.61 on average) were 25% off, and 100% had the right sign. So rev-vdW-DF2 missed our pass mark (0.2 eV and 25%, with differences under 50% off and 85% right in sign). Trends between faces are barely tested. No measured case had a halogen, a precursor or a large ligand, or was on Mo or a compound.", "That check is of clean faces. Among spectators only two values were checked, water's binding among O on Ru and CO's barrier to burning among O on Rh (with 0.44 of a layer, against the measured 0.5), and the mean absolute error was 0.18 eV (20% of the mean size) in rev-vdW-DF2, 0.33 (37%) in r²SCAN+rVV10, 0.18 (21%) in optB88-vdW and 0.27 (30%) in RPBE. These are too few for a pass.", "A lower arrangement may exist. A fragment that is no step's reactant has seldom had such a start.", "Of 161 random states and tops on covered faces, a search twice as long from another seed found one lower by over 0.1 eV for 29 (18%), by 1.12 eV at most, and only a higher one for 25. It found one for 1 of the 2 that had none.", "In 14 random cases with no spin in the narrower cells, VASP's r²SCAN+rVV10 gave the saddles' heights over their two ends within 0.008 eV of this program's on average (1.0% of their mean size), and 0.04 eV at worst."], "search": "The learned potential PET-MAD relaxed 112 starts, and then 96 changes to the lowest. Another learned potential relaxed the lowest again, with more starts. DFT relaxed 5 of the proposed structures.", "reaction": "5 CH4(g) → cyclo[CCHCHCHCH]* + 8 H2(g)", "its_energy_eV": {"covered": {"rev-vdW-DF2": 5.92, "r²SCAN+rVV10": 6.65, "optB88-vdW": 5.82, "RPBE": 7.2, "range": "1.38 eV, 22% of their mean size (0.83 eV without RPBE)", "signs": "agree"}, "clean": {"rev-vdW-DF2": 5.61, "r²SCAN+rVV10": 6.45, "optB88-vdW": 5.58, "RPBE": 7.21}}, "rise_from_the_clean_face_eV": {"rev-vdW-DF2": 0.31, "r²SCAN+rVV10": 0.19, "optB88-vdW": 0.24, "RPBE": -0.01, "range": "0.32 eV, 171% of their mean size (0.12 eV without RPBE)", "signs": "too near zero to tell"}, "in_rev-vdW-DF2": {"bonded": "C to 2 Si", "bonded_on_the_clean_face": "C to 1 Si and 1 Ti; C to 1 Ti (×4)", "bonds_to_the_slab_Å": {"C1–Si(l)": [1.89, 1.99]}, "own_bonds_Å": {"C1–C2": 1.48, "C2–H3": 1.09, "C2–C4": 1.37, "C4–H5": 1.09, "C4–C6": 1.45, "C6–H7": 1.09, "C1–C8": 1.48, "C6–C8": 1.36, "C8–H9": 1.09}, "bader_charge_e": -1.21, "bader_charges_e": {"C1": -1.19, "C2": -0.07, "H3": 0.04, "C4": -0.03, "H5": 0.04, "C6": -0.03, "H7": 0.04, "C8": -0.06, "H9": 0.03}, "work_function_eV": {"the_layer_alone": 5.03, "with_it": 4.74}, "wavenumbers_cm-1": "39 52 146 226 233 300 565 646 701 732 804 826 886 904 970 1023 1054 1110 1116 1263 1365 1416 1525 3103 3109 3122 3133", "structure_Å": "C1 0.00 0.00 2.05; C2 0.62 -1.05 2.90; H3 1.36 -1.76 2.55; C4 0.09 -0.95 4.16; H5 0.34 -1.58 5.01; C6 -0.85 0.15 4.19; H7 -1.43 0.45 5.07; C8 -0.91 0.74 2.96; H9 -1.51 1.60 2.66; Si(l) -0.91 -0.85 0.49; Si(l) 1.20 0.94 0.93"}, "doubts": ["Some of these results are doubtful; see the notes after them."], "notes_on_the_results": {"doubts": ["cyclo[CCHCHCHCH]* on the clean face moves an atom of the slab by 1.14 Å, so it doesn't simply lie on the face as that was cut."]}, "run_times": ["a search for a fragment's layers with the learned potential PET-MAD (102 atoms): 2,171 s on 16 vCPUs (AMD EPYC).", "anneals by molecular dynamics, and relaxations with a learned potential, and not DFT (84 atoms): 143 s on one shared H100.", "relaxations with a learned potential, and not DFT, 2 runs (84 to 93 atoms): 1 to 26 s each on one shared H100.", "rev-vdW-DF2 relaxation of a slab in our DFT code, 8 runs (84 to 93 atoms): 62 to 736 s each on 16 vCPUs (AMD EPYC, Intel Xeon).", "rev-vdW-DF2 single point on a slab in our DFT code, with a search for lower electronic states, 5 runs (84 to 93 atoms): 19 to 446 s each on 16 vCPUs (AMD EPYC).", "a search for a fragment's poses with the learned potential PET-MAD (93 atoms): 1,144 s on 16 vCPUs (Intel Xeon).", "r²SCAN+rVV10 single point on a slab in our DFT code, with a search for lower electronic states, 2 runs (84 to 93 atoms): 125 to 133 s each on 16 vCPUs (AMD EPYC).", "optB88-vdW single point on a slab in our DFT code, with a search for lower electronic states, 2 runs (84 to 93 atoms): 71 to 77 s each on 16 vCPUs (Intel Xeon).", "RPBE single point on a slab in our DFT code, with a search for lower electronic states, 2 runs (84 to 93 atoms): 32 to 77 s each on 16 vCPUs (AMD EPYC, Intel Xeon).", "rev-vdW-DF2 force constants of an adsorbate by finite differences in our DFT code, 2 runs (93 atoms): 510 to 587 s each on 16 vCPUs (AMD EPYC, Intel Xeon)."]}